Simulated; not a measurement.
{"conductor": "Ir (fcc)", "boundary": "Σ3 (33-1)/(1 1 13)[1-10] asymmetric tilt boundary", "disorientation_deg": 60.0, "series": ["The resistance of grain boundaries in Ir (fcc): the misorientation of the (111) twin, on other planes through [1-10]", "The resistance of the Σ3 (33-1)/(1 1 13)[1-10] asymmetric tilt boundary in cubic conductors"], "method": "Landauer transmission at zero bias between two semi-infinite perfect crystals, from plane-wave PAW DFT in our DFT code, in r²SCAN, PBEsol, LAK (the meta-GGA of Lebeda, Aschebrock and Kümmel) and PBEsol+SOC (with spin–orbit coupling), all on one structure. The junction's potential comes from a slab of 195 atoms, with about 15 Å or more of each crystal, k-points that span 38 Å or more, a Gaussian smearing of 0.1 eV and no search for lower electronic states. Each crystal's potential comes from a bulk run of its own. The plane waves fade out smoothly around 570 eV in r²SCAN, 330 eV in PBEsol, 570 eV in LAK and 330 eV in PBEsol+SOC. The conductance per area, G, is averaged over the electrons' energies at 300 K, with the atoms at rest, and is summed over 339 inequivalent k-points in r²SCAN, which the program refined. With G₁ and G₂ the perfect crystals' ballistic conductances, the specific resistance is 1/G − (1/G₁ + 1/G₂)/2, a formula that takes the arriving electrons' directions to be randomised. 1 fΩ m² is 10⁻¹⁵ Ω m². In r²SCAN, PBEsol, LAK and PBEsol+SOC we left out the program's second self-consistent run, at 300 K and on refined k-points.", "structure_found_by": "The clean boundary is flat, ordered and at 0 K. 7,888 trials on interatomic potentials, ranked by the learned potential PET-MAD, proposed its forms. r²SCAN relaxed the best in a periodic bicrystal, whose boundaries are about 15 Å apart, and this is the lowest that ended soundly, or the simplest that ties with it. It was then set between two perfect crystals at r²SCAN's lattice, which were held at the offset of that bicrystal's grains, and r²SCAN relaxed the 28 Å between them again, in a slab with about 7 Å or more of each.", "tests": "On 15 ordered grain boundaries in 11 conductors, 25 Å of each crystal in the slab changed the resistance by at most 0.5%. Relaxing a region about 10 Å thicker around each of those boundaries changed its resistance by at most 2%. As a second code, SIESTA with TBtrans repeated 200 of our smaller ordered boundaries in PBEsol, on the same structures and by the same formula. Of those, 95 had a guest, and 183 were drawn at random. It gave no result on 2 more. Our DFT code's whole resistance differed from SIESTA's by a median 1.3%, and by at most 20%.", "lab_check": "This method missed its lab check. As a share of what measured polycrystals show for each boundary crossed, which is itself uncertain by up to twofold, the median resistance of clean coincidence boundaries was about 90% in Al, 20% in Cu and 20% in Ni. Against less certain measurements it was about 50% in Au and 80% in Mo. Aluminium's coherent twin resisted 9 times as much as in its one measurement, in each of two programs. Earlier studies by this method missed too, as real boundaries in bulk metals resisted more than the calculated ones.", "doubts": ["Some of these results are doubtful; see the notes after them."], "results": {"r²SCAN": {"specific_resistance_fOhm_m2": 0.401, "conductance_per_fOhm_m2": 1.11, "perfect_crystal's_ballistic_conductance_per_fOhm_m2": {"lower grain": 1.98, "upper grain": 2.02}, "percent_of_channels_reflected": {"lower grain": 44.0, "upper grain": 45.1}, "percent_that_must_reflect_for_want_of_a_channel_at_the_same_wavevector_of_this_cell": {"lower grain": 5.0, "upper grain": 7.0}, "program's_estimate_of_the_k_sum's_error_in_the_conductance_percent": 0.8}, "PBEsol": {"specific_resistance_fOhm_m2": 0.396, "conductance_per_fOhm_m2": 1.122, "perfect_crystal's_ballistic_conductance_per_fOhm_m2": {"lower grain": 2.0, "upper grain": 2.04}, "percent_of_channels_reflected": {"lower grain": 43.9, "upper grain": 45.0}, "percent_that_must_reflect_for_want_of_a_channel_at_the_same_wavevector_of_this_cell": {"lower grain": 5.0, "upper grain": 7.0}, "program's_estimate_of_the_k_sum's_error_in_the_conductance_percent": 0.8}, "LAK": {"specific_resistance_fOhm_m2": 0.417, "conductance_per_fOhm_m2": 1.082, "perfect_crystal's_ballistic_conductance_per_fOhm_m2": {"lower grain": 1.95, "upper grain": 1.99}, "percent_of_channels_reflected": {"lower grain": 44.6, "upper grain": 45.6}, "percent_that_must_reflect_for_want_of_a_channel_at_the_same_wavevector_of_this_cell": {"lower grain": 5.0, "upper grain": 7.0}, "program's_estimate_of_the_k_sum's_error_in_the_conductance_percent": 0.8}, "PBEsol+SOC": {"specific_resistance_fOhm_m2": 0.433, "conductance_per_fOhm_m2": 1.047, "perfect_crystal's_ballistic_conductance_per_fOhm_m2": {"lower grain": 1.9, "upper grain": 1.93}, "percent_of_channels_reflected": {"lower grain": 44.8, "upper grain": 45.7}, "percent_that_must_reflect_for_want_of_a_channel_at_the_same_wavevector_of_this_cell": {"lower grain": 6.0, "upper grain": 7.0}, "program's_estimate_of_the_k_sum's_error_in_the_conductance_percent": 0.8}}, "range_across_methods_as_percent_of_their_mean": 8.9, "resistivity_that_one_such_boundary_across_a_line_every_10_nm_would_add_uOhm_cm": {"r²SCAN": 4.01, "PBEsol": 3.96, "LAK": 4.17, "PBEsol+SOC": 4.33}, "copper_calculated_likewise": {"boundary": "Σ3 (33-1)/(1 1 13)[1-10] asymmetric tilt boundary", "specific_resistance_fOhm_m2": {"r²SCAN": 0.114, "PBEsol": 0.114, "LAK": 0.118}, "this_boundary's_over_that": {"r²SCAN": 3.5, "PBEsol": 3.5, "LAK": 3.5}}, "the_boundary": {"about": "In r²SCAN, for the clean boundary in the periodic bicrystal. A bond joins atoms within 3.28 Å. An atom is disturbed if its neighbours lie, as a root mean square, over a tenth of the shortest bond from their places in either grain.", "lattice_constants_A": [3.845, 3.845, 3.845], "energy_J_m2": 1.327, "excess_volume_A3_per_A2": 0.2, "repeat's_area_A2": 48.3, "the_boundary's_plane_is": "no mirror or glide plane", "disturbed_atoms_per_nm2": 33.1, "net_bonds_missing_per_nm2": 14.5, "shortest_distances_A": {"bicrystal": {"Ir–Ir": 2.57}, "bulk": {"Ir–Ir": 2.72}}}, "its_electrons": {"method": "r²SCAN", "percent_reflected_at_0.15_eV_below_the_Fermi_level_at_it_and_0.15_eV_above": [45, 45, 44], "least_and_most_Bader_charge_e": {"between_the_crystals": {"Ir": [-0.04, 0.05]}, "in_the_lower_crystal": {"Ir": 0.0}}}, "structure": {"repeat_in_the_plane_A": [[2.7188, 0.0, 0.0], [1.3594, 17.7765, 0.0]], "lower_crystal": {"fills_the_heights_below_A": 0.925, "vectors_A": [[-2.7188, 0.0, 0.0], [-1.3594, -5.9255, 0.0], [-1.3594, -2.1831, 0.8821]], "atoms_A": [["Ir", 1.359, 0.0, 7.541]]}, "atoms_between_A": [["Ir", 2.719, 15.28, 1.369], ["Ir", 1.359, 9.361, 1.362], ["Ir", 2.719, 3.428, 1.356], ["Ir", 1.359, 13.096, 2.252], ["Ir", 2.719, 7.181, 2.247], ["Ir", 1.359, 1.239, 2.246], ["Ir", 2.719, 10.921, 3.13], ["Ir", 1.359, 4.989, 3.113], ["Ir", 1.359, 16.833, 3.131], ["Ir", 1.359, 8.744, 4.012], ["Ir", 2.719, 2.794, 3.989], ["Ir", 2.719, 14.647, 4.017], ["Ir", 2.719, 6.551, 4.88], ["Ir", 1.359, 0.602, 4.905], ["Ir", 1.359, 12.472, 4.911], ["Ir", 1.359, 4.357, 5.744], ["Ir", 1.359, 16.191, 5.794], ["Ir", 2.719, 10.308, 5.799], ["Ir", 2.719, 2.172, 6.63], ["Ir", 2.719, 14.022, 6.676], ["Ir", 1.359, 8.121, 6.65], ["Ir", 2.719, 5.925, 7.499], ["Ir", 1.359, -0.033, 7.538], ["Ir", 1.359, 11.879, 7.592], ["Ir", 1.359, 3.735, 8.368], ["Ir", 2.719, 9.686, 8.431], ["Ir", 1.359, 15.549, 8.468], ["Ir", 2.719, 1.532, 9.251], ["Ir", 1.359, 7.486, 9.262], ["Ir", 2.719, 13.421, 9.403], ["Ir", 2.719, 5.31, 10.122], ["Ir", 2.719, 17.091, 10.191], ["Ir", 1.359, 11.233, 10.234], ["Ir", 1.359, 3.132, 10.964], ["Ir", 2.719, 9.023, 11.029], ["Ir", 1.359, 14.97, 11.248], ["Ir", 2.719, 0.919, 11.809], ["Ir", 1.359, 6.869, 11.901], ["Ir", 2.719, 12.766, 12.057], ["Ir", 2.719, 4.678, 12.722], ["Ir", 1.359, 10.546, 12.831], ["Ir", 1.359, 2.453, 13.547], ["Ir", 2.719, 17.462, 13.677], ["Ir", 2.719, 8.391, 13.701], ["Ir", 2.719, 14.83, 13.74], ["Ir", 1.359, 6.201, 14.496], ["Ir", 2.719, 11.94, 14.645], ["Ir", 2.719, 3.965, 15.286], ["Ir", 2.719, 1.183, 15.478], ["Ir", 1.359, 16.267, 15.644], ["Ir", 1.359, 9.871, 15.642], ["Ir", 1.359, 13.689, 15.937], ["Ir", 2.719, 7.699, 16.299], ["Ir", 1.359, 5.45, 17.044], ["Ir", 1.359, 2.702, 17.24], ["Ir", 1.359, 0.026, 17.488], ["Ir", 2.719, 15.136, 17.761], ["Ir", 2.719, 12.396, 17.896], ["Ir", 2.719, 9.697, 18.121], ["Ir", 2.719, 6.958, 18.776], ["Ir", 2.719, 4.249, 19.024], ["Ir", 2.719, 1.557, 19.27], ["Ir", 1.359, 16.651, 19.533], ["Ir", 1.359, 13.916, 19.74], ["Ir", 1.359, 11.222, 19.944], ["Ir", 1.359, 8.595, 20.326], ["Ir", 1.359, 5.823, 20.758], ["Ir", 1.359, 3.103, 21.037], ["Ir", 1.359, 0.407, 21.308], ["Ir", 2.719, 15.457, 21.536], ["Ir", 2.719, 12.764, 21.793], ["Ir", 2.719, 10.108, 22.108], ["Ir", 2.719, 7.418, 22.435], ["Ir", 2.719, 4.675, 22.781], ["Ir", 2.719, 1.962, 23.076], ["Ir", 1.359, 17.026, 23.33], ["Ir", 1.359, 14.324, 23.593], ["Ir", 1.359, 11.644, 23.887], ["Ir", 1.359, 8.961, 24.189], ["Ir", 1.359, 6.253, 24.503], ["Ir", 1.359, 3.529, 24.827], ["Ir", 1.359, 0.816, 25.109], ["Ir", 2.719, 15.887, 25.375], ["Ir", 2.719, 13.197, 25.663], ["Ir", 2.719, 10.506, 25.961], ["Ir", 2.719, 7.809, 26.253], ["Ir", 2.719, 5.102, 26.561], ["Ir", 2.719, 2.38, 26.864], ["Ir", 1.359, 17.446, 27.147], ["Ir", 1.359, 14.751, 27.437], ["Ir", 1.359, 12.055, 27.723], ["Ir", 1.359, 9.357, 28.018], ["Ir", 1.359, 6.654, 28.311]], "upper_crystal": {"fills_the_heights_above_A": 28.466, "vectors_A": [[2.7188, 0.0, 0.0], [-1.3594, 17.7765, 0.0], [0.0, -2.7029, 0.294]], "atoms_A": [["Ir", 0.0, 7.373, 22.438]]}}, "notes_on_the_results": {"doubts": ["In the transmission's longer slab r²SCAN leaves a force of 0.13 eV/Å on a relaxed atom."]}, "run_times": ["r²SCAN relaxation between two leads, in our DFT code (141 atoms): 558 s on 32 vCPUs (AMD EPYC).", "r²SCAN transmission in our DFT code (195 atoms): 8,171 s on 32 vCPUs (Intel Xeon).", "PBEsol transmission in our DFT code (195 atoms): 2,351 s on 32 vCPUs (AMD EPYC).", "LAK transmission in our DFT code (195 atoms): 6,778 s on 32 vCPUs (Intel Xeon).", "PBEsol+SOC transmission in our DFT code (195 atoms): 1,199 s on one H100."]}